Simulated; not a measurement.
{"material": "amorphous SiO₂/largely crystalline HfO₂ with an oxide layer of 75% Mg and 25% Li", "family": "dipole layers between amorphous silica and largely crystalline hafnia", "design": {"dopant": "Mg", "codopant": "Li", "share": 25}, "added_cations_1e14_per_cm2": {"Li": 1.81, "Mg": 5.44}, "method": "Learned potentials made this structure. NEP89 quenched the two films, and PET-MAD relaxed them, and then, with every mass set to 25 u, melted the middle of the stack at 5000 K, held it at 3200 K for 4.5 ps, cooled it to 1400 K in 9 ps and then to 100 K, and relaxed it. r²SCAN at 500 eV (PAW, Γ point, dipole correction) then relaxed it for up to 12 steps, towards 0.12 eV/Å. Atoms tagged 0 stayed where the potentials put them, and those tagged 2 moved as one body. The undoped stacks' and crystalline oxides' values were calculated beforehand in the DFT code, with the same PAW files. A threshold shift is the vacuum step of a blank, which is the same stack with a layer of HfO₂, less this stack's.", "check_against_measurements": "This method missed its check: for six elements, differences between mean shifts were 0.32 V off, where 0.25 was allowed and predicting no change gives 0.44. That supports a large change's direction, and not its size. The other quantities are unchecked. No measured shift was compared for Li.", "limits": "There is no silicon channel, gate metal or fixed charge, and the layer was put at the interface by hand. The potentials have no explicit long-range electrostatics. PET-MAD's energies favour large dipoles more than r²SCAN's do, so it probably exaggerates differences between layers. The slab's free faces can set its gap. The melt's height is fixed by an assumed volume for each oxide, which the added thickness mostly repeats.", "note": "This is one small glass. Its step scatters from glass to glass by 0.6 to 1.2 V, depending on the layer, so only the mean of many is a prediction. A state's shares are as the DFT code divides it among the atoms, and another division would give other shares.", "zero_of_the_shifts": "The blank only adds HfO₂ to HfO₂, which should shift nothing, yet its vacuum step lies 0.26 ± 0.05 V from that of the stack with no layer, for an unknown cause. So the zero of these shifts is unsure by about that much, and those from the blank were mostly more negative than the measured ones.", "threshold_shift_of_all_cells_V": {"mean": -0.521, "standard_error": 0.086, "cells": 126, "mean_from_the_stack_with_no_layer": -0.262}, "r2SCAN": {"vacuum_step_hafnia_less_silica_eV": -2.19, "slab_gap_eV": 2.419, "highest_filled_state_shares": {"O": 0.95, "Si": 0.03, "Hf": 0.0, "Mg": 0.03, "Li": 0.0}, "lowest_empty_state_shares": {"O": 0.39, "Si": 0.0, "Hf": 0.61, "Mg": 0.0, "Li": 0.0}, "threshold_shift_V": 0.495, "largest_force_left_eV_per_angstrom": 0.087, "dopants": {"Li": {"effective_coordination_number": 2.96, "oxygen_bond_angstrom": 1.936, "share_of_its_oxygens_on_Si": 0.5, "share_of_its_oxygens_on_Hf": 0.5}, "Mg": {"effective_coordination_number": 3.86, "oxygen_bond_angstrom": 1.995, "share_of_its_oxygens_on_Si": 0.7, "share_of_its_oxygens_on_Hf": 0.5}}, "Si_O_Si_bridges": 37, "oxygens_on_one_Si": 22, "O_O_bonds": 0}, "structure_from_the_learned_potentials": {"cell_angstrom": [10.5, 10.5, 28.0], "elements": "O O O O O Si Si O O O O O O O Si O O Si O O O Si Si Si Si O O Si O O O Si O Si O O O O O O O Si O O O Si O Si O O Si Si O O Si O Si O O Si Si O O O Si O Si O O Si O Si O O O O Hf Hf O Hf Hf O O O O O O O O Hf O O Hf Hf O Hf O Hf Hf O O O Hf O Hf Hf O Hf O Hf O O O O Hf O Hf Hf O Hf O Hf O Hf O O O O O O O O O O O O O O O Hf Hf Hf O O Mg O Mg Mg O Mg Mg Li O O Li O O Mg O", "tags": "000100001100000111100001011101001111100100100110101111101101001110011110211212212211111222212122211111211222112122121222111211122212112221212112111111111111111", "positions_angstrom": [[8.595, 2.858, 5.293], [7.49, 2.323, 7.604], [4.572, 2.184, 7.888], [5.809, 5.607, 10.826], [8.938, 7.068, 8.545], [7.246, 3.088, 6.195], [4.482, 1.883, 6.299], [7.182, 4.684, 6.477], [9.723, 2.962, 14.057], [4.484, 0.251, 9.752], [0.291, 10.341, 7.958], [3.583, 8.041, 5.842], [9.866, 8.601, 6.252], [5.073, 6.066, 6.406], [10.054, 2.414, 5.896], [10.48, 2.05, 11.869], [10.247, 4.528, 11.988], [4.395, 1.919, 9.521], [2.957, 2.458, 9.958], [5.875, 2.416, 5.615], [7.478, 7.368, 6.443], [3.532, 6.531, 6.446], [8.811, 2.454, 8.526], [6.054, 7.0, 9.949], [6.568, 6.095, 6.98], [8.664, 3.773, 9.423], [2.836, 8.902, 10.789], [4.284, 5.521, 11.525], [2.935, 6.519, 7.966], [3.36, 5.334, 10.18], [10.207, 0.818, 5.558], [3.209, 9.513, 6.429], [1.611, 6.305, 12.234], [10.233, 9.037, 13.846], [9.566, 9.126, 10.171], [6.088, 10.022, 16.127], [9.032, 1.152, 9.444], [2.65, 5.409, 5.632], [6.499, 6.269, 8.601], [5.613, 2.619, 10.242], [4.184, 0.282, 6.054], [2.167, 3.931, 6.173], [0.898, 5.454, 9.68], [8.343, 9.506, 8.071], [10.048, 2.59, 7.506], [8.863, 7.701, 10.117], [3.381, 5.777, 14.69], [9.527, 10.202, 8.968], [7.895, 3.2, 12.183], [0.786, 3.398, 5.47], [3.578, 0.842, 18.64], [1.668, 9.781, 11.507], [9.832, 0.056, 14.148], [4.905, 8.066, 9.639], [0.471, 5.777, 11.298], [2.064, 4.099, 7.807], [3.824, 9.308, 9.538], [1.038, 0.148, 10.372], [1.741, 9.798, 5.834], [9.485, 3.18, 12.436], [8.673, 8.107, 7.276], [3.147, 9.31, 8.032], [9.659, 6.69, 11.022], [3.723, 8.96, 13.874], [3.701, 0.08, 13.705], [3.262, 2.797, 5.768], [2.335, 5.307, 8.878], [7.326, 7.765, 10.571], [5.068, 0.878, 13.617], [3.64, 4.204, 14.114], [9.136, 7.88, 13.997], [0.245, 10.005, 6.368], [3.864, 2.652, 22.64], [0.611, 8.968, 12.441], [4.124, 9.777, 18.974], [1.422, 2.652, 22.7], [8.391, 0.685, 18.757], [2.571, 4.401, 22.275], [9.071, 7.901, 20.686], [4.683, 7.324, 14.411], [10.483, 6.15, 21.176], [9.112, 9.656, 22.636], [7.776, 2.609, 18.72], [7.149, 9.727, 18.699], [2.151, 3.584, 14.075], [10.366, 5.967, 19.02], [10.103, 9.721, 19.151], [9.111, 2.656, 22.639], [6.67, 2.653, 22.693], [2.57, 0.901, 22.274], [6.351, 0.904, 20.875], [1.718, 3.81, 17.06], [7.817, 4.403, 22.267], [2.097, 4.205, 18.944], [1.422, 9.65, 22.699], [10.485, 2.653, 21.17], [9.074, 0.909, 20.682], [0.824, 1.788, 17.46], [5.357, 1.299, 15.725], [9.714, 3.325, 16.752], [8.004, 5.358, 17.125], [0.908, 1.714, 15.534], [2.57, 7.9, 22.276], [2.938, 5.943, 18.758], [0.573, 3.896, 15.331], [5.233, 6.154, 21.166], [6.347, 4.404, 20.876], [7.818, 7.902, 22.268], [4.488, 6.824, 12.484], [2.317, 9.377, 16.121], [3.823, 0.904, 20.688], [1.005, 8.551, 14.881], [6.671, 6.154, 22.692], [3.864, 9.656, 22.646], [10.15, 7.909, 18.356], [3.822, 7.907, 20.689], [3.591, 7.772, 18.481], [7.82, 0.904, 22.266], [1.099, 0.902, 20.884], [10.486, 9.651, 21.169], [10.474, 5.773, 15.148], [8.941, 4.188, 18.386], [1.514, 8.221, 17.697], [5.233, 2.653, 21.167], [7.116, 2.163, 15.364], [8.689, 7.951, 17.017], [2.235, 0.301, 17.693], [1.097, 4.404, 20.889], [1.424, 6.151, 22.707], [3.866, 6.154, 22.643], [9.559, 0.771, 17.182], [6.672, 9.654, 22.694], [4.736, 1.488, 17.688], [7.439, 4.983, 14.438], [9.068, 4.409, 20.683], [3.82, 4.407, 20.686], [9.112, 6.152, 22.647], [0.149, 2.954, 19.103], [1.099, 7.897, 20.887], [6.658, 8.488, 17.201], [5.232, 9.654, 21.17], [8.4, 6.397, 15.279], [2.4, 0.348, 12.694], [6.349, 7.904, 20.877], [1.241, 1.988, 10.419], [2.734, 2.305, 18.988], [9.007, 1.497, 15.369], [7.006, 3.786, 10.528], [5.48, 7.304, 18.336], [1.417, 6.682, 14.093], [0.763, 1.391, 13.571], [6.973, 4.067, 16.097], [4.228, 4.274, 12.564], [6.453, 7.363, 15.369], [9.617, 5.238, 8.881], [4.807, 3.414, 14.918], [3.785, 8.098, 16.382], [6.652, 3.312, 13.739], [3.272, 0.488, 15.259]]}, "structure_after_r2SCAN": {"cell_angstrom": [10.5, 10.5, 28.0], "elements": "O O O O O Si Si O O O O O O O Si O O Si O O O Si Si Si Si O O Si O O O Si O Si O O O O O O O Si O O O Si O Si O O Si Si O O Si O Si O O Si Si O O O Si O Si O O Si O Si O O O O Hf Hf O Hf Hf O O O O O O O O Hf O O Hf Hf O Hf O Hf Hf O O O Hf O Hf Hf O Hf O Hf O O O O Hf O Hf Hf O Hf O Hf O Hf O O O O O O O O O O O O O O O Hf Hf Hf O O Mg O Mg Mg O Mg Mg Li O O Li O O Mg O", "tags": "000100001100000111100001011101001111100100100110101111101101001110011110211212212211111222212122211111211222112122121222111211122212112221212112111111111111111", "positions_angstrom": [[8.595, 2.858, 5.293], [7.49, 2.323, 7.604], [4.572, 2.184, 7.888], [5.793, 5.589, 10.814], [8.938, 7.068, 8.545], [7.246, 3.088, 6.195], [4.482, 1.883, 6.299], [7.182, 4.684, 6.477], [9.607, 2.844, 13.939], [4.472, 0.246, 9.76], [0.291, 10.341, 7.958], [3.583, 8.041, 5.842], [9.866, 8.601, 6.252], [5.073, 6.066, 6.406], [10.054, 2.414, 5.896], [10.412, 2.043, 11.737], [10.145, 4.518, 11.978], [4.362, 1.911, 9.515], [2.908, 2.419, 9.928], [5.875, 2.416, 5.615], [7.478, 7.368, 6.443], [3.532, 6.531, 6.446], [8.811, 2.454, 8.526], [6.037, 6.992, 9.949], [6.568, 6.095, 6.98], [8.661, 3.782, 9.407], [2.803, 8.875, 10.743], [4.271, 5.484, 11.501], [2.935, 6.519, 7.966], [3.361, 5.3, 10.162], [10.207, 0.818, 5.558], [3.209, 9.513, 6.429], [1.587, 6.212, 12.226], [10.118, 8.937, 13.714], [9.501, 9.132, 10.18], [5.962, 9.907, 16.018], [9.026, 1.155, 9.436], [2.65, 5.409, 5.632], [6.499, 6.269, 8.601], [5.549, 2.638, 10.26], [4.184, 0.282, 6.054], [2.167, 3.931, 6.173], [0.891, 5.422, 9.676], [8.343, 9.506, 8.071], [10.048, 2.59, 7.506], [8.843, 7.692, 10.114], [3.324, 5.695, 14.653], [9.527, 10.202, 8.968], [7.805, 3.147, 12.073], [0.786, 3.398, 5.47], [3.44, 0.711, 18.486], [1.601, 9.722, 11.433], [9.693, -0.046, 13.994], [4.903, 8.066, 9.632], [0.431, 5.728, 11.283], [2.064, 4.099, 7.807], [3.82, 9.305, 9.526], [0.963, 0.098, 10.309], [1.741, 9.798, 5.834], [9.389, 3.136, 12.324], [8.673, 8.107, 7.276], [3.147, 9.31, 8.032], [9.666, 6.69, 11.0], [3.524, 8.886, 13.84], [3.587, 0.005, 13.616], [3.262, 2.797, 5.768], [2.335, 5.307, 8.878], [7.312, 7.73, 10.59], [4.979, 0.753, 13.507], [3.549, 4.132, 14.062], [9.028, 7.772, 13.847], [0.245, 10.005, 6.368], [3.7, 2.509, 22.498], [0.551, 8.886, 12.348], [3.975, 9.645, 18.843], [1.259, 2.508, 22.558], [8.26, 0.548, 18.607], [2.408, 4.257, 22.133], [8.908, 7.757, 20.544], [4.572, 7.271, 14.364], [10.32, 6.007, 21.034], [8.949, 9.512, 22.494], [7.65, 2.466, 18.572], [7.009, 9.6, 18.594], [2.045, 3.557, 13.971], [10.229, 5.827, 18.879], [9.96, 9.572, 19.004], [8.948, 2.512, 22.496], [6.507, 2.51, 22.551], [2.407, 0.757, 22.132], [6.188, 0.76, 20.733], [1.568, 3.69, 16.927], [7.654, 4.259, 22.125], [1.953, 4.072, 18.801], [1.258, 9.506, 22.557], [10.321, 2.509, 21.028], [8.911, 0.766, 20.54], [0.682, 1.665, 17.302], [5.248, 1.207, 15.607], [9.586, 3.179, 16.613], [7.898, 5.239, 16.987], [0.808, 1.593, 15.39], [2.407, 7.756, 22.134], [2.788, 5.816, 18.649], [0.437, 3.793, 15.194], [5.07, 6.01, 21.024], [6.184, 4.26, 20.734], [7.655, 7.758, 22.126], [4.431, 6.799, 12.442], [2.218, 9.289, 15.961], [3.66, 0.76, 20.546], [0.853, 8.472, 14.79], [6.508, 6.01, 22.55], [3.701, 9.512, 22.504], [10.044, 7.769, 18.196], [3.659, 7.763, 20.547], [3.444, 7.636, 18.338], [7.657, 0.76, 22.124], [0.936, 0.758, 20.742], [10.323, 9.507, 21.027], [10.365, 5.68, 15.082], [8.811, 4.049, 18.24], [1.4, 8.103, 17.536], [5.07, 2.509, 21.025], [7.0, 2.057, 15.214], [8.572, 7.84, 16.883], [2.104, 0.174, 17.542], [0.934, 4.26, 20.747], [1.26, 6.007, 22.564], [3.703, 6.01, 22.5], [9.422, 0.634, 17.03], [6.508, 9.51, 22.552], [4.623, 1.36, 17.576], [7.327, 4.87, 14.308], [8.905, 4.265, 20.541], [3.656, 4.263, 20.544], [8.949, 6.009, 22.505], [0.01, 2.825, 18.964], [0.936, 7.754, 20.745], [6.541, 8.371, 17.082], [5.069, 9.51, 21.028], [8.28, 6.295, 15.136], [2.292, 0.297, 12.614], [6.186, 7.76, 20.735], [1.176, 1.944, 10.292], [2.596, 2.17, 18.846], [8.865, 1.371, 15.216], [6.957, 3.806, 10.436], [5.334, 7.179, 18.191], [1.327, 6.592, 14.066], [0.615, 1.288, 13.427], [6.928, 3.925, 15.946], [4.221, 4.238, 12.547], [6.36, 7.264, 15.255], [9.625, 5.237, 8.84], [4.667, 3.286, 14.868], [3.663, 7.983, 16.255], [6.508, 3.218, 13.572], [3.175, 0.434, 15.165]]}, "run_times": ["melt and quench of 2 cells with the learned potential PET-MAD, 64 runs (159 atoms): 2,486 to 4,878 s each on 4 vCPUs (AMD EPYC, Intel Xeon).", "r²SCAN relaxation, 127 runs (159 atoms): 87 to 1,360 s each on 16 vCPUs (AMD EPYC, Intel Xeon).", "HSE06 single point, 4 runs (159 atoms): 569 to 758 s each on 16 vCPUs (Intel Xeon)."]}